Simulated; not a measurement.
{"reaction": "Al(iBu)3 → Al(iBu)2 + iBu", "what": "Loss of iBu from triisobutylaluminium (TIBA) as a radical, in the gas", "ligands": {"iBu": "isobutyl"}, "about": "Each species is calculated as one uncharged molecule in vacuum, in its lowest form found, whatever its form in a real solid, liquid or vapour. Molecules are chosen to fill series, and some have never been made.", "series": ["Loss of iBu from M(iBu)3 as a radical, in the gas", "Loss of X from AlX3 as a radical, in the gas", "Loss of iBu from Al(iBu)Z2 as a radical, in the gas"], "method": {"program": "The DFT code, in Gaussian basis sets, with all electrons and scalar relativity (X2C).", "structures": "Shapes, conformers and spins were searched with the learned potential OrbMol-v2. The lowest few of each spin were then relaxed in PBE0-D3(BJ), which also gave the harmonic vibrations. That used x2c-TZVPPall on C and H, and the energies' basis on other atoms.", "energies": "Single points on those structures, each with a search for lower electronic states, in x2c-TZVPPall (quadruple zeta from K on) with added diffuse functions, and with no counterpoise correction. Open shells are unrestricted, and so is a singlet where that lowers it. Each species has the spin that is lowest in ωB97M-V, which is the main method. ωB97M(2) is a double hybrid.", "CCSD(T)": "On restricted Hartree–Fock orbitals, in x2c-TZVPPall, plus MP2's change on going to x2c-QZVPPall with added diffuse functions. Hf to Hg instead have cc-pwCVTZ-PP and cc-pwCVQZ-PP, with core potentials. The valence is correlated, with any shells just under it, and the rest is frozen. It isn't extrapolated to a complete basis.", "thermal_terms": "An ideal gas at 1 bar, of rigid rotors with PBE0-D3(BJ)'s unscaled harmonic vibrations. The entropy of modes under about 100 cm⁻¹ is damped by Grimme's formula. Only one conformer counts, so entropies and free energies of floppy molecules are rough. All the methods share these terms, and the spin–orbit shift.", "charges_and_bond_orders": "Intrinsic charges and spin populations come from the DFT code's own form of intrinsic atomic orbitals, and bond orders are Wiberg–Mayer indices in similar orbitals.", "spin_orbit_coupling": "Only degenerate radicals' first-order lowering is counted, from their PBE0 orbitals, or for a free atom from the DFT code's built-in PBE atom."}, "check_against_measurements": "This reaction counts as unchecked, as the check had too few cases like it. On 36 measured main-group bond enthalpies (nearly all to H, halogens or alkyls, and none of them to Ga or In), ωB97M-V is off by a mean of 10 kJ/mol (3.1%), and passes the marks that were set beforehand.", "check_of_the_search": "Of 139 random reactions that were searched again, with 2.5 times the effort and other random starts, 0 of 263 species and 2 of 32 saddles came out over 4 kJ/mol lower. The largest fall in a barrier was 41 kJ/mol (13%). The reaction enthalpies moved by a mean of 0.1 kJ/mol (0.04%). That leaves out 1 whose repeat hadn't ended.", "products_less_reactants": {"enthalpy_at_298_K_kJ_per_mol": {"ωB97M-V": 343.8, "PBE0-D3(BJ)": 314.0, "r²SCAN-D4": 301.8, "ωB97M(2)": 337.7, "CCSD(T)": 331.4}, "agreement": "The 5 values agree on its sign. They span 42 kJ/mol, or 12% of ωB97M-V's.", "its_parts_kJ_per_mol": {"ωB97M-V electronic energy": 355.3, "spin–orbit shift": 0.0, "PBE0-D3(BJ) zero-point energy": -13.5, "heating to 298 K": 2.1}, "PBE0-D3(BJ)_entropy_at_298_K_J_per_mol_K": 217, "ωB97M-V_Gibbs_energy_at_1_bar_kJ_per_mol": {"298 K": 279, "500 K": 232, "700 K": 185}, "D3(BJ)_dispersion's_part_of_PBE0's_value_kJ_per_mol": 16.4}, "the_broken_bond_in_PBE0-D3(BJ)": {"ligand": "iBu", "distances_Å": {"Al–C": 1.97}, "bond_order": 0.81, "relaxed_force_constant_N_per_m": 215, "ligand's_intrinsic_charge_e": -0.36, "ligand's_Bader_charge_e": -0.76, "electronic_energy_to_part_the_unrelaxed_fragments_kJ_per_mol": 366, "their_relaxation_afterwards_kJ_per_mol": {"the rest": -1, "the ligand": -40}}, "ceilings_on_the_rate": {"method": "A rough ceiling, as no path was searched: the equilibrium constant, times the rate at which the two products would rejoin if every collision of hard spheres 5 Å across did so, and at most kT/h. A barrier to rejoining, a change of spin or the need to line up makes the real rate lower, perhaps by powers of ten. It's the forward rate alone, in the high-pressure limit, so a small molecule at a reactor's pressure can be far slower, and a surface far faster. The rates aren't checked against measurements, and an error of 10 kJ/mol changes one 8-fold at 300 °C. The methods share their entropies, whose error can be tenfold too, and isn't in the spread.", "200 °C": {"log10_of_the_rate_per_s": {"ωB97M-V": -16.5, "PBE0-D3(BJ)": -13.3, "r²SCAN-D4": -11.9, "ωB97M(2)": -15.9, "CCSD(T)": -15.2}, "spread_across_methods_in_powers_of_ten": 4.6, "in_ωB97M-V": {"set_by": "the products' parting", "ΔH_kJ_per_mol": 343, "log10_of_the_prefactor_of_exp(−ΔH/RT)_per_s": 21.3}}, "300 °C": {"log10_of_the_rate_per_s": {"ωB97M-V": -9.9, "PBE0-D3(BJ)": -7.1, "r²SCAN-D4": -6.0, "ωB97M(2)": -9.3, "CCSD(T)": -8.7}, "spread_across_methods_in_powers_of_ten": 3.8, "in_ωB97M-V": {"set_by": "the products' parting", "ΔH_kJ_per_mol": 342, "log10_of_the_prefactor_of_exp(−ΔH/RT)_per_s": 21.3}}, "400 °C": {"log10_of_the_rate_per_s": {"ωB97M-V": -5.2, "PBE0-D3(BJ)": -2.9, "r²SCAN-D4": -1.9, "ωB97M(2)": -4.7, "CCSD(T)": -4.2}, "spread_across_methods_in_powers_of_ten": 3.3, "in_ωB97M-V": {"set_by": "the products' parting", "ΔH_kJ_per_mol": 341, "log10_of_the_prefactor_of_exp(−ΔH/RT)_per_s": 21.3}}}, "species": [{"species": "Al(iBu)3", "name": "triisobutylaluminium (TIBA)", "formula": "C12H27Al", "spin": "singlet", "starts_relaxed": {"by the learned potential": 48, "by DFT, until clearly higher": 2}, "in_PBE0-D3(BJ)": {"bonds_to_the_centre": [{"ligand": "iBu", "count": 3, "distances_Å": {"Al–C": 1.97}, "bond_order": 0.81, "relaxed_force_constant_N_per_m": 215, "ligand's_intrinsic_charge_e": -0.36}], "angles_degrees": {"C–Al–C": [120]}, "centre's_charge_e": {"intrinsic": 1.08, "Bader": 2.28}, "dipole_moment_D": 0.19, "highest_filled_level_eV": -6.9, "orbital_gap_eV": 6.52, "zero_point_energy_kJ_per_mol": 953.1, "entropy_at_298_K_J_per_mol_K": 572, "strongest_harmonic_infrared_bands_[cm⁻¹,km/mol]": [[702, 161], [3019, 91], [3031, 95], [3085, 135], [3111, 259]], "atoms_Å": "Al 0.000 0.000 0.000; C -2.611 3.303 -1.027; C -1.334 2.544 -0.690; C -0.264 2.812 -1.739; C -1.582 1.040 -0.543; H -2.433 4.379 -1.105; H -3.377 3.141 -0.267; H -3.016 2.960 -1.984; H -0.963 2.927 0.268; H -0.072 3.880 -1.860; H 0.689 2.339 -1.475; H -0.572 2.416 -2.711; H -2.377 0.868 0.196; H -1.983 0.646 -1.486; C 0.515 -1.196 -3.051; C -0.245 -2.087 -2.078; C -0.120 -3.549 -2.486; C 0.232 -1.847 -0.643; H 0.375 -0.134 -2.823; H 0.189 -1.350 -4.082; H 1.588 -1.406 -3.006; H -1.306 -1.814 -2.138; H -0.684 -4.195 -1.810; H 0.927 -3.866 -2.450; H -0.486 -3.718 -3.502; H -0.306 -2.519 0.040; H 1.287 -2.142 -0.558; C 3.675 0.883 2.121; C 2.741 0.328 1.054; C 3.219 0.733 -0.334; C 1.291 0.767 1.275; H 4.705 0.546 1.973; H 3.359 0.576 3.119; H 3.675 1.977 2.096; H 2.783 -0.767 1.112; H 2.607 0.279 -1.122; H 4.253 0.430 -0.513; H 3.164 1.819 -0.456; H 0.974 0.492 2.291; H 1.237 1.863 1.249"}}, {"species": "Al(iBu)2", "name": "diisobutylaluminium", "formula": "C8H18Al", "spin": "doublet", "⟨S²⟩_in_ωB97M-V": 0.751, "starts_relaxed": {"by the learned potential": 32, "by DFT, until clearly higher": 3}, "in_PBE0-D3(BJ)": {"bonds_to_the_centre": [{"ligand": "iBu", "count": 2, "distances_Å": {"Al–C": 1.985}, "bond_order": 0.85, "relaxed_force_constant_N_per_m": 194, "ligand's_intrinsic_charge_e": -0.34}], "angles_degrees": {"C–Al–C": [118]}, "centre's_charge_e": {"intrinsic": 0.68, "Bader": 1.47}, "centre's_intrinsic_spin_population": 0.82, "dipole_moment_D": 0.58, "highest_filled_level_eV": -4.85, "orbital_gap_eV": 3.13, "zero_point_energy_kJ_per_mol": 633.3, "entropy_at_298_K_J_per_mol_K": 476, "strongest_harmonic_infrared_bands_[cm⁻¹,km/mol]": [[3008, 40], [3016, 57], [3034, 90], [3084, 94], [3113, 164]], "atoms_Å": "Al 0.000 0.000 0.000; C 0.030 2.557 -2.082; C 1.381 2.084 -1.564; C 2.407 3.208 -1.643; C 1.254 1.532 -0.141; H -0.374 3.343 -1.439; H -0.703 1.742 -2.109; H 0.102 2.958 -3.095; H 1.725 1.274 -2.219; H 3.387 2.872 -1.298; H 2.516 3.581 -2.665; H 2.101 4.046 -1.010; H 0.955 2.336 0.542; H 2.231 1.186 0.223; C -1.207 -3.107 -2.819; C -1.343 -2.045 -1.736; C -2.430 -1.045 -2.102; C -0.019 -1.328 -1.476; H -2.150 -3.635 -2.984; H -0.909 -2.650 -3.767; H -0.447 -3.845 -2.554; H -1.650 -2.546 -0.811; H -3.386 -1.537 -2.294; H -2.154 -0.488 -3.003; H -2.591 -0.318 -1.297; H 0.310 -0.817 -2.392; H 0.769 -2.061 -1.249"}}, {"species": "iBu", "name": "isobutyl radical", "formula": "C4H9", "smiles": "[CH2]C(C)C", "spin": "doublet", "⟨S²⟩_in_ωB97M-V": 0.753}], "run_times": ["search over shapes, conformers and spins, with the learned potential OrbMol-v2, 3 runs (13 to 40 atoms): 25 to 460 s each on 4 vCPUs (AMD EPYC).", "PBE0-D3(BJ) relaxations and vibrations, in the DFT code (40 atoms): 331 s on 16 vCPUs (AMD EPYC).", "single points in four functionals, with PBE0's charges and bond orders, in the DFT code (40 atoms): 196 s on 16 vCPUs (AMD EPYC).", "PBE0-D3(BJ) relaxations and vibrations, in the DFT code (27 atoms): 473 s on 8 vCPUs (AMD EPYC).", "single points in four functionals, with PBE0's charges and bond orders, in the DFT code (27 atoms): 197 s on 8 vCPUs (AMD EPYC).", "PBE0-D3(BJ) relaxations and vibrations, in the DFT code (13 atoms): 43 s on 4 vCPUs (AMD EPYC).", "single points in four functionals, with PBE0's charges and bond orders, in the DFT code (13 atoms): 35 s on 4 vCPUs (AMD EPYC).", "CCSD(T) in a triple-zeta basis, and MP2 in a quadruple-zeta one, in the DFT code, 2 runs (27 to 40 atoms): 51 to 67 s each on one H200.", "CCSD(T) in a triple-zeta basis, and MP2 in a quadruple-zeta one, in the DFT code (13 atoms): 80 s on 8 vCPUs (AMD EPYC).", "PBE0-D3(BJ) single points of the two unrelaxed fragments, in the DFT code (27 atoms): 14 s on 8 vCPUs (AMD EPYC)."]}